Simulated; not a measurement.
{"formula": "Na3AlF6", "space_group": "Immm", "property": "surface energy and band edges", "of": {"face": "(0 0 1)", "termination": "NaF, with NaAlF4 at 1.77 Å beneath it as cut"}, "method": {"name": "r²SCAN on a slab, with HSE06 for the band edges that are marked so", "program": "dft", "known_error": "In our tests on ten faces, ionisation energies were on average 0.4 eV off in HSE06 and 0.8 in r²SCAN, and up to 1.1 and 1.7 too low (MgO), and seven faces' affinities 0.3 and 0.4 eV off on average, and up to 0.9 and 1.2; the surface energy is untested."}, "notes": ["The band edges are the crystal's own, and leave out the face's states in the gap.", "The cut breaks 45.0 Na–F (2.16 to 3.03 Å) bonds per nm², for the two new faces together.", "The slab is bare and stoichiometric. A learned potential (PET-OMat) chose its cut and starting positions, from which r²SCAN relaxed it, with its middle held. A reconstruction may have been missed.", "The remaining notes are on the crystal's structure and ground state.", "A real form can lie above another if it is made at high pressure or temperature. DFT can also misrank two forms, as r²SCAN puts rutile above anatase, and hcp Co above bcc.", "The gap of a halide in r²SCAN is typically 25 to 35% too narrow, by our tests."], "caution": "Some of these results are doubtful; see the notes after them.", "values": {"surface_energy_J_per_m2": null, "ionisation_energy_eV": 7.87, "electron_affinity_eV": 0.85, "ionisation_energy_hse06_eV": 8.99, "electron_affinity_hse06_eV": 0.67, "gap_at_face_eV": 6.71, "filled_surface_states_above_valence_top_eV": 0.32, "tensile_surface_stress_averaged_over_directions_N_per_m": 0.0, "outer_atoms_move_out_from_slab_middle_A": {"Na": -0.43, "F": -0.03}}, "structure": {"cell": {"a": 5.445, "b": 5.711, "c": 7.905}, "sites": [["Na", "2a", 0, 0, 0], ["Na", "4j", 0.5, 0, 0.281], ["Al", "2c", 0.5, 0.5, 0], ["F", "4i", 0, 0, 0.2726], ["F", "8n", 0.2633, 0.281, 0]], "relaxed_in": "r²SCAN", "starting_structure": "a calculated one from the Materials Project", "slab": {"atoms": 50, "thickness_A": 19.8, "surface_cell": {"a": 5.44, "b": 5.71, "gamma": 90.0}}}, "ground_state": {"method": "r²SCAN", "program": "dft", "energy_above_hull_meV_per_atom": 68, "magnetic_order": "none"}, "notes_on_the_results": {"notes": ["Relaxed in a learned potential, the crystal would itself distort in this face's cell. That may have lowered the surface energy by up to 0.45 J/m², so it isn't given as a value. The slab's free planes may have distorted too, so its other values are less sure.", "The gap is wider than any in our tests, so the band edges may be off by more than in those.", "The remaining notes are on the crystal's structure and ground state.", "The crystal lies 68 meV per atom above another structure of this formula, a measured one (COD 9012281) in space group P2_1/c."]}, "run_times": {"this_property": ["The learned potential PET-OMat, first guess at the structure, which DFT may not use (10 atoms): 9 s on 4 vCPUs (Intel Xeon).", "The learned potential PET-OMat, screening and relaxations of candidate slabs, 3 runs (at most 128 atoms): from 1.8 min (1 face) to 8.1 min (12 faces) on 16 vCPUs, summing to 12 min.", "r²SCAN relaxation in a fixed cell, 5 runs (cell with vacuum): from 14 s (30 atoms, 9 k-points, 5 steps) to 62 s (100 atoms, 6 k-points, 8 steps) on 16 vCPUs (Intel Xeon), summing to 3.1 min.", "r²SCAN single point, 4 runs (cell with vacuum): from 25 s to 35 s (both of those: 60 atoms, 12 k-points) on 16 vCPUs, summing to 1.9 min.", "r²SCAN single point, 5 runs: from 16 s (30 atoms, 9 k-points, cell with vacuum) to 51 s (30 atoms, 16 k-points, cell with vacuum) on 4 vCPUs (Intel Xeon), summing to 2.6 min.", "r²SCAN single point with band energies, 2 runs (cell with vacuum): 40 s (50 atoms, 16 k-points, bands at 28 k-points) and 79 s (100 atoms, 12 k-points, bands at 22 k-points) on 16 vCPUs (Intel Xeon).", "r²SCAN single point with band energies, 2 runs (10 atoms, bands at 1 k-point): 8 s (48 k-points) and 9 s (4×4×4 k-mesh) on 4 vCPUs (Intel Xeon).", "HSE06 single point with band energies (10 atoms, 48 k-points, bands at 3 k-points): 12 s on 16 vCPUs (Intel Xeon).", "HSE06 single point (30 atoms, 9 k-points, cell with vacuum): 26 s on 16 vCPUs (Intel Xeon).", "Together these used 5.5 vCPU-hours.", "These runs were for 3 cuts of its faces together."]}}